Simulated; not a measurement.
{"series": "dissociative adsorption, as the cover of the other sites changes (reaction: PH₃(g) → PH₂* + H*; crystal: Si; face: (001)-2×1; at neighbouring atoms of two dimers in one row (bare Si and bare Si))", "what_changes": "the cover of the other sites", "about": "These values are gathered from the members' own records, and the series may have further members that aren't given here. A pair of members is compared in the methods that have both. The methods disagree on it if two put it in opposite orders, each by more than any stated margin, and it's otherwise too close to tell if one is within that margin. Signs are counted likewise. A percentage is null where the mean size is within the margin. Agreement between methods doesn't show that they're right.", "quantities": [{"quantity": "the barrier from the lowest earlier minimum on the surface to the saddle, in eV", "methods_and_checks": ["Plane-wave PAW DFT on slabs in the DFT code, with no zero-point terms. A learned potential proposed the structures, r²SCAN+rVV10 converged them, and any other method is a single point on those. This sort of step missed our check against measurements. Against 3 measured activation energies of hydrides' and HCl's sticking on Si(001) and Ge(001), with zero-point terms added and the lowest of our mechanisms for each, r²SCAN+rVV10 was off by 0.33 eV on average (98% of their mean size), and too low in each. On the same structures the error was 0.26 eV (77%) in HSE06-D3(BJ), 0.21 eV (62%) in rev-vdW-DF2, 0.19 eV (57%) in RPBE. An apparent activation energy of sticking is only a rough measure of the saddle's energy from the gas. RPBE has no dispersion term, so can put a state that dispersion binds, as it does a large adsorbed molecule, far too high. The methods' agreement is therefore also counted without it."], "members": [{"member": "H", "r²SCAN+rVV10": 0.05, "HSE06-D3(BJ)": 0.08, "rev-vdW-DF2": 0.07, "RPBE": 0.07, "ωB97M-V": 0.26}, {"member": "none", "note": "Its own record lists a doubt.", "r²SCAN+rVV10": 0.43, "HSE06-D3(BJ)": 0.53, "rev-vdW-DF2": 0.41, "RPBE": 0.41}], "agreement": {"margin": 0.03, "all methods but RPBE": {"on_each_member's_sign": {"agree": 2, "disagree": 0}, "on_each_pair's_order": {"agree": 1, "disagree": 0}}, "all methods": {"on_each_member's_sign": {"agree": 2, "disagree": 0}, "on_each_pair's_order": {"agree": 1, "disagree": 0}}, "HSE06-D3(BJ) against r²SCAN+rVV10": {"on_each_member's_sign": {"agree": 2, "disagree": 0}, "on_each_pair's_order": {"agree": 1, "disagree": 0}, "mean_difference": 0.065, "mean_absolute_difference_as_percent_of_the_mean_size": 27.1, "mean_absolute_difference_in_changes_between_members_as_percent_of_their_mean_size": 18.4}, "rev-vdW-DF2 against r²SCAN+rVV10": {"on_each_member's_sign": {"agree": 2, "disagree": 0}, "on_each_pair's_order": {"agree": 1, "disagree": 0}, "mean_difference": 0.0, "mean_absolute_difference_as_percent_of_the_mean_size": 8.3, "mean_absolute_difference_in_changes_between_members_as_percent_of_their_mean_size": 10.5}, "RPBE against r²SCAN+rVV10": {"on_each_member's_sign": {"agree": 2, "disagree": 0}, "on_each_pair's_order": {"agree": 1, "disagree": 0}, "mean_difference": 0.0, "mean_absolute_difference_as_percent_of_the_mean_size": 8.3, "mean_absolute_difference_in_changes_between_members_as_percent_of_their_mean_size": 10.5}}}, {"quantity": "the largest rise on the whole way from the reactants to the products, any desorption included, in eV", "methods_and_checks": ["Plane-wave PAW DFT on slabs in the DFT code, with no zero-point terms. A learned potential proposed the structures, r²SCAN+rVV10 converged them, and any other method is a single point on those. This sort of step missed our check against measurements. Against 3 measured activation energies of hydrides' and HCl's sticking on Si(001) and Ge(001), with zero-point terms added and the lowest of our mechanisms for each, r²SCAN+rVV10 was off by 0.33 eV on average (98% of their mean size), and too low in each. On the same structures the error was 0.26 eV (77%) in HSE06-D3(BJ), 0.21 eV (62%) in rev-vdW-DF2, 0.19 eV (57%) in RPBE. An apparent activation energy of sticking is only a rough measure of the saddle's energy from the gas. RPBE has no dispersion term, so can put a state that dispersion binds, as it does a large adsorbed molecule, far too high. The methods' agreement is therefore also counted without it."], "members": [{"member": "H", "r²SCAN+rVV10": 0.05, "HSE06-D3(BJ)": 0.08, "rev-vdW-DF2": 0.07, "RPBE": 0.07, "ωB97M-V": 0.26}, {"member": "none", "note": "Its own record lists a doubt.", "r²SCAN+rVV10": 0.43, "HSE06-D3(BJ)": 0.53, "rev-vdW-DF2": 0.41, "RPBE": 0.41}], "agreement": {"margin": 0.03, "all methods but RPBE": {"on_each_member's_sign": {"agree": 2, "disagree": 0}, "on_each_pair's_order": {"agree": 1, "disagree": 0}}, "all methods": {"on_each_member's_sign": {"agree": 2, "disagree": 0}, "on_each_pair's_order": {"agree": 1, "disagree": 0}}, "HSE06-D3(BJ) against r²SCAN+rVV10": {"on_each_member's_sign": {"agree": 2, "disagree": 0}, "on_each_pair's_order": {"agree": 1, "disagree": 0}, "mean_difference": 0.065, "mean_absolute_difference_as_percent_of_the_mean_size": 27.1, "mean_absolute_difference_in_changes_between_members_as_percent_of_their_mean_size": 18.4}, "rev-vdW-DF2 against r²SCAN+rVV10": {"on_each_member's_sign": {"agree": 2, "disagree": 0}, "on_each_pair's_order": {"agree": 1, "disagree": 0}, "mean_difference": 0.0, "mean_absolute_difference_as_percent_of_the_mean_size": 8.3, "mean_absolute_difference_in_changes_between_members_as_percent_of_their_mean_size": 10.5}, "RPBE against r²SCAN+rVV10": {"on_each_member's_sign": {"agree": 2, "disagree": 0}, "on_each_pair's_order": {"agree": 1, "disagree": 0}, "mean_difference": 0.0, "mean_absolute_difference_as_percent_of_the_mean_size": 8.3, "mean_absolute_difference_in_changes_between_members_as_percent_of_their_mean_size": 10.5}}}, {"quantity": "the saddle's energy from the gas, in eV", "methods_and_checks": ["Plane-wave PAW DFT on slabs in the DFT code, with no zero-point terms. A learned potential proposed the structures, r²SCAN+rVV10 converged them, and any other method is a single point on those. This sort of step missed our check against measurements. Against 3 measured activation energies of hydrides' and HCl's sticking on Si(001) and Ge(001), with zero-point terms added and the lowest of our mechanisms for each, r²SCAN+rVV10 was off by 0.33 eV on average (98% of their mean size), and too low in each. On the same structures the error was 0.26 eV (77%) in HSE06-D3(BJ), 0.21 eV (62%) in rev-vdW-DF2, 0.19 eV (57%) in RPBE. An apparent activation energy of sticking is only a rough measure of the saddle's energy from the gas. RPBE has no dispersion term, so can put a state that dispersion binds, as it does a large adsorbed molecule, far too high. The methods' agreement is therefore also counted without it."], "members": [{"member": "H", "r²SCAN+rVV10": -0.91, "HSE06-D3(BJ)": -1.06, "rev-vdW-DF2": -0.98, "RPBE": -0.54, "ωB97M-V": -0.92}, {"member": "none", "note": "Its own record lists a doubt.", "r²SCAN+rVV10": -0.87, "HSE06-D3(BJ)": -0.9, "rev-vdW-DF2": -0.73, "RPBE": -0.3}], "agreement": {"margin": 0.03, "all methods but RPBE": {"on_each_member's_sign": {"agree": 2, "disagree": 0}, "on_each_pair's_order": {"agree": 1, "disagree": 0}}, "all methods": {"on_each_member's_sign": {"agree": 2, "disagree": 0}, "on_each_pair's_order": {"agree": 1, "disagree": 0}}, "HSE06-D3(BJ) against r²SCAN+rVV10": {"on_each_member's_sign": {"agree": 2, "disagree": 0}, "on_each_pair's_order": {"agree": 1, "disagree": 0}, "mean_difference": -0.09, "mean_absolute_difference_as_percent_of_the_mean_size": 10.1, "mean_absolute_difference_in_changes_between_members_as_percent_of_their_mean_size": 300.0}, "rev-vdW-DF2 against r²SCAN+rVV10": {"on_each_member's_sign": {"agree": 2, "disagree": 0}, "on_each_pair's_order": {"agree": 1, "disagree": 0}, "mean_difference": 0.035, "mean_absolute_difference_as_percent_of_the_mean_size": 11.8, "mean_absolute_difference_in_changes_between_members_as_percent_of_their_mean_size": 525.0}, "RPBE against r²SCAN+rVV10": {"on_each_member's_sign": {"agree": 2, "disagree": 0}, "on_each_pair's_order": {"agree": 1, "disagree": 0}, "mean_difference": 0.47, "mean_absolute_difference_as_percent_of_the_mean_size": 52.8, "mean_absolute_difference_in_changes_between_members_as_percent_of_their_mean_size": 500.0}}}, {"quantity": "the adsorption energy, in eV", "methods_and_checks": ["Plane-wave PAW DFT on slabs in the DFT code, with no zero-point terms. A learned potential proposed the structures, r²SCAN+rVV10 converged them, and any other method is a single point on those. This sort of step missed our check against measurements. Against 3 measured activation energies of hydrides' and HCl's sticking on Si(001) and Ge(001), with zero-point terms added and the lowest of our mechanisms for each, r²SCAN+rVV10 was off by 0.33 eV on average (98% of their mean size), and too low in each. On the same structures the error was 0.26 eV (77%) in HSE06-D3(BJ), 0.21 eV (62%) in rev-vdW-DF2, 0.19 eV (57%) in RPBE. An apparent activation energy of sticking is only a rough measure of the saddle's energy from the gas. RPBE has no dispersion term, so can put a state that dispersion binds, as it does a large adsorbed molecule, far too high. The methods' agreement is therefore also counted without it."], "members": [{"member": "H", "r²SCAN+rVV10": -0.97, "HSE06-D3(BJ)": -1.13, "rev-vdW-DF2": -1.06, "RPBE": -0.62, "ωB97M-V": -1.18}, {"member": "none", "note": "Its own record lists a doubt.", "r²SCAN+rVV10": -1.3, "HSE06-D3(BJ)": -1.42, "rev-vdW-DF2": -1.14, "RPBE": -0.71}], "agreement": {"margin": 0.03, "all methods but RPBE": {"on_each_member's_sign": {"agree": 2, "disagree": 0}, "on_each_pair's_order": {"agree": 1, "disagree": 0}}, "all methods": {"on_each_member's_sign": {"agree": 2, "disagree": 0}, "on_each_pair's_order": {"agree": 1, "disagree": 0}}, "HSE06-D3(BJ) against r²SCAN+rVV10": {"on_each_member's_sign": {"agree": 2, "disagree": 0}, "on_each_pair's_order": {"agree": 1, "disagree": 0}, "mean_difference": -0.14, "mean_absolute_difference_as_percent_of_the_mean_size": 12.3, "mean_absolute_difference_in_changes_between_members_as_percent_of_their_mean_size": 12.1}, "rev-vdW-DF2 against r²SCAN+rVV10": {"on_each_member's_sign": {"agree": 2, "disagree": 0}, "on_each_pair's_order": {"agree": 1, "disagree": 0}, "mean_difference": 0.035, "mean_absolute_difference_as_percent_of_the_mean_size": 11.0, "mean_absolute_difference_in_changes_between_members_as_percent_of_their_mean_size": 75.8}, "RPBE against r²SCAN+rVV10": {"on_each_member's_sign": {"agree": 2, "disagree": 0}, "on_each_pair's_order": {"agree": 1, "disagree": 0}, "mean_difference": 0.47, "mean_absolute_difference_as_percent_of_the_mean_size": 41.4, "mean_absolute_difference_in_changes_between_members_as_percent_of_their_mean_size": 72.7}}}, {"quantity": "the reaction energy, in eV", "methods_and_checks": ["Plane-wave PAW DFT on slabs in the DFT code, with no zero-point terms. A learned potential proposed the structures, r²SCAN+rVV10 converged them, and any other method is a single point on those. This sort of step missed our check against measurements. Against 3 measured activation energies of hydrides' and HCl's sticking on Si(001) and Ge(001), with zero-point terms added and the lowest of our mechanisms for each, r²SCAN+rVV10 was off by 0.33 eV on average (98% of their mean size), and too low in each. On the same structures the error was 0.26 eV (77%) in HSE06-D3(BJ), 0.21 eV (62%) in rev-vdW-DF2, 0.19 eV (57%) in RPBE. An apparent activation energy of sticking is only a rough measure of the saddle's energy from the gas. RPBE has no dispersion term, so can put a state that dispersion binds, as it does a large adsorbed molecule, far too high. The methods' agreement is therefore also counted without it."], "members": [{"member": "H", "r²SCAN+rVV10": -2.58, "HSE06-D3(BJ)": -2.68, "rev-vdW-DF2": -2.55, "RPBE": -2.15, "ωB97M-V": -2.92}, {"member": "none", "note": "Its own record lists a doubt.", "r²SCAN+rVV10": -2.26, "HSE06-D3(BJ)": -2.24, "rev-vdW-DF2": -1.84, "RPBE": -1.46}], "agreement": {"margin": 0.03, "all methods but RPBE": {"on_each_member's_sign": {"agree": 2, "disagree": 0}, "on_each_pair's_order": {"agree": 1, "disagree": 0}}, "all methods": {"on_each_member's_sign": {"agree": 2, "disagree": 0}, "on_each_pair's_order": {"agree": 1, "disagree": 0}}, "HSE06-D3(BJ) against r²SCAN+rVV10": {"on_each_member's_sign": {"agree": 2, "disagree": 0}, "on_each_pair's_order": {"agree": 1, "disagree": 0}, "mean_difference": -0.04, "mean_absolute_difference_as_percent_of_the_mean_size": 2.5, "mean_absolute_difference_in_changes_between_members_as_percent_of_their_mean_size": 37.5}, "rev-vdW-DF2 against r²SCAN+rVV10": {"on_each_member's_sign": {"agree": 2, "disagree": 0}, "on_each_pair's_order": {"agree": 1, "disagree": 0}, "mean_difference": 0.225, "mean_absolute_difference_as_percent_of_the_mean_size": 9.3, "mean_absolute_difference_in_changes_between_members_as_percent_of_their_mean_size": 121.9}, "RPBE against r²SCAN+rVV10": {"on_each_member's_sign": {"agree": 2, "disagree": 0}, "on_each_pair's_order": {"agree": 1, "disagree": 0}, "mean_difference": 0.615, "mean_absolute_difference_as_percent_of_the_mean_size": 25.4, "mean_absolute_difference_in_changes_between_members_as_percent_of_their_mean_size": 115.6}}}]}